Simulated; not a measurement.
{"formula": "PdSe2S4Br2", "space_group": "P-1", "property": "spin–orbit splittings at the band edges", "method": {"name": "r²SCAN with spin–orbit coupling", "program": "dft", "known_error": "In our tests on 11 semiconductors with no atom heavier than tellurium, r²SCAN's split-off energies were typically 5% under the measured ones (in Carrier and Wei, arXiv:cond-mat/0403409), while its gaps are usually too narrow, and its spin splittings have had only one test against measurement (Sakano et al., arXiv:1205.3005)."}, "notes": ["The bands, and so the gap, were made self-consistent with spin–orbit coupling, with no atom moved.", "The crystal has an inversion, which with time reversal keeps every level twofold, so no band's spins are split.", "Coordinates of k are in the reciprocal axes of the conventional cell.", "The remaining notes are on the crystal's structure and ground state.", "In our tests on compounds of Rh, Ir, Pd, Pt or Au with oxygen or a halogen, the gap in r²SCAN+rVV10 was typically 30 to 50% narrower than HSE06's, which may itself be too wide."], "values": {"r²SCAN_gap_without_the_coupling_eV": 1.33, "r²SCAN_gap_with_the_coupling_eV": 1.33, "valence_top_at": "zone-boundary point k = (0.5, 0.5, 0.5)", "conduction_bottom_at": "zone-boundary point k = (0.5, 0.5, 0.5)", "valence_spin_splitting_meV": 0, "valence_spin_splitting_coefficient_α_eV_Å": 0, "conduction_spin_splitting_meV": 0, "conduction_spin_splitting_coefficient_α_eV_Å": 0}, "structure": {"cell": {"a": 4.314, "b": 7.426, "c": 7.939, "alpha": 64.62, "beta": 83.17, "gamma": 84.92}, "sites": [["Pd", "1a", 0, 0, 0], ["Se", "2i", 0.1887, 0.7357, 0.2769], ["S", "2i", 0.0403, 0.5208, 0.7395], ["S", "2i", 0.1242, 0.2409, 0.4818], ["Br", "2i", 0.3934, 0.8517, 0.8413]], "relaxed_in": "r²SCAN+rVV10", "starting_structure": "a calculated one from the Open Quantum Materials Database"}, "ground_state": {"method": "r²SCAN+rVV10", "program": "dft", "energy_above_hull_meV_per_atom": 35, "magnetic_order": "none"}, "notes_on_the_results": {"notes": ["Without the coupling, neither edge is a threefold level that lies clear of the other bands, so no split-off energy is given."]}, "run_times": {"this_property": ["r²SCAN single point (9 atoms, 48 k-points): 12 s on 4 vCPUs (Intel Xeon).", "r²SCAN single point (9 atoms, 180 k-points): 12 s on 16 vCPUs (Intel Xeon).", "r²SCAN single point with band energies (9 atoms, 48 k-points, bands at 176 k-points): 14 s on 16 vCPUs (Intel Xeon).", "r²SCAN single point with band energies (9 atoms, 48 k-points, bands at 7 k-points): 13 s on 4 vCPUs (Intel Xeon).", "r²SCAN+SOC single point with band energies (9 atoms, 48 k-points, with a search for the band edges over many further k-points): 15 s on 16 vCPUs (Intel Xeon).", "Together these used 13 vCPU-minutes."]}}